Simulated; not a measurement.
{"formula": "AgAsSeS", "space_group": "Pm", "property": "surface energy and work function", "of": {"face": "(1 0 0)", "terminations": ["half a plane of Ag, with S at 1.89 Å beneath it as cut", "half a plane of Ag, with Se at 0.36 Å beneath it as cut"]}, "method": {"name": "r²SCAN on a slab", "program": "dft"}, "notes": ["The cut leaves half of one plane on each side, and a face that ends in a whole plane can have very different values.", "The cut breaks 8.9 Ag–S (2.70 to 2.90 Å) and 2.2 Ag–Se (2.67 Å) bonds per nm², besides 2.2 Ag–Se (3.32 Å) contacts, for the two new faces together.", "The slab's two sides differ, so its energy and stress are their means, and any pair of numbers is in the order of the terminations.", "The slab is bare and stoichiometric. A learned potential (PET-OMat) chose its cut and starting positions, from which r²SCAN relaxed it, with its middle held.", "The remaining notes are on the crystal's structure and ground state.", "r²SCAN puts Cu's and Ag's filled d levels too high, so such a compound's gap is typically 0.6 to 1.1 eV too narrow, and can close."], "caution": "Some of these results are doubtful; see the notes after them.", "structure": {"cell": {"a": 3.994, "b": 3.764, "c": 5.938, "beta": 94.25}, "sites": [["Ag", "1a", 0, 0, 0], ["As", "1b", 0.5032, 0.5, 0.538], ["Se", "1a", 0.0914, 0, 0.4492], ["S", "1b", 0.5257, 0.5, 0.9071]], "relaxed_in": "r²SCAN", "starting_structure": "a calculated one from the Alexandria database", "slab": {"atoms": 32, "thickness_A": 15.9, "surface_cell": {"a": 7.03, "b": 7.03, "gamma": 64.7}}}, "values": {"mean_surface_energy_J_per_m2": null, "work_function_eV": null}, "ground_state": {"method": "r²SCAN", "program": "dft", "energy_above_hull_meV_per_atom": 23, "magnetic_order": "none"}, "notes_on_the_results": {"notes": ["More than 3.5 Å below the face, neighbouring atoms move 0.5 Å against each other as the slab relaxes, so it may no longer be a piece of this crystal. So its figures are unreliable, and none is given as a value."], "on_the_method": {"known_error": "None applies, since it gives no value."}}, "run_times": {"this_property": ["The learned potential PET-OMat, first guess at the structure, which DFT may not use (4 atoms): 8 s on 4 vCPUs (AMD EPYC).", "The learned potential PET-OMat, screening and relaxations of candidate slabs, 3 runs (at most 112 atoms): from 45 s (1 face) to 3.4 min (12 faces) on 16 vCPUs, summing to 6.0 min.", "r²SCAN relaxation in a fixed cell, 5 runs (cell with vacuum): from 58 s (32 atoms, 35 k-points, 6 steps) to 5.2 min (32 atoms, 36 k-points, 9 steps) on 16 vCPUs, summing to 12 min.", "r²SCAN single point, 10 runs: from 14 s (8 atoms, 1,088 k-points) to 77 s (32 atoms, 64 k-points, cell with vacuum) on 16 vCPUs, summing to 6.2 min.", "r²SCAN single point with band energies, 3 runs (cell with vacuum): from 24 s (16 atoms, 150 k-points, bands at 33 k-points) to 91 s (32 atoms, 70 k-points, bands at 29 k-points) on 16 vCPUs (AMD EPYC), summing to 3.1 min.", "Together these used 7.2 vCPU-hours.", "These runs were for 5 cuts of its faces together."]}}